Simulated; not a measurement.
{"material": "Ag(001) on SiO₂(0001) (quartz structure)", "family": "metal films on oxides and halides", "design": {"metal": "Ag(001)", "substrate": "SiO2(0001)"}, "interface": "Ag(001) on SiO₂(0001) (quartz structure)", "metal_structure": "fcc", "model": "A clean film on a clean face, at 0 K. It is strained to a common cell with at least six of its atoms to a layer, and never to a smaller one or a multiple of that, even where the two lattices match, so it usually meets the face at many different sites. The work of adhesion is the work to part them, or twice the metal's surface energy if that is less. The contact angle follows from it by the Young–Dupré equation.", "method": "r²SCAN+rVV10 with PAW, in the DFT code. The learned potential PET-MAD searched for the face's reconstruction and the film's placing, and DFT relaxed the lowest that it found, with the ceramic's lower half held and the film's outer layers rigid. There is no dipole correction. Each material's crystal, the ceramic's surface energy and the metal's were calculated once beforehand, and aren't among this design's timed runs. The crystals are from the DFT code, and a surface energy whose method isn't given above is from the DFT code.", "check_against_measurements": {"summary": "The work of adhesion was compared with published wetting, mostly read at second hand (Harding 1970, Ogino 1973, Li 1992, Gladkikh 2015, and others). Nearly all is of liquid drops, whose works were divided by 0.78, the median ratio of the liquids' measured tensions to the calculated surface energies. On 46 pairs, changes were 0.73 J/m² off, against 0.84 for predicting none, but changes of substrate alone were no better than predicting none, and Fe, Co and Ni on silica came out about 1 J/m² too low. So the least change is supported only for a change of metal. A single contact angle, fitted to all pairs, does better, at 0.60. Pairs that reacted in the laboratory were left out, though some are allowed here, such as Ti on MgO. The angle was not scored, and the height and the barrier are unchecked. Three pairs that were found later, on Y₂O₃ and BaTiO₃, were missed by 0.4 to 0.6 J/m², and leave those figures nearly as they are. Only 16 of the listed crystals were compared, so the rest are unchecked, as are films of Sb, Bi and compounds.", "properties": {"work of adhesion": {"bar": "missed, with an error in a change of 0.73 J/m² where at most 0.45 was allowed, and 73% of signs right where 80% were needed", "least_change_taken_as_resolved": "0.8 J/m²"}}, "failed": {"a work of adhesion's change between two substrates": "an error in a change of 0.68 J/m², against a bar of 0.45 and 0.60 for predicting no change"}}, "work_of_adhesion_J_per_m2": 0.32, "work_to_part_J_per_m2": 0.32, "work_to_part_before_sides_relax_J_per_m2": 0.32, "work_to_part_by_PET_MAD_J_per_m2": 0.21, "given_back_as_sides_relax_J_per_m2": {"film": 0.0, "ceramic": 0.0}, "contact_angle_degrees": 139, "metal_surface_energy_J_per_m2": 1.29, "ceramic_surface_energy_mean_of_both_faces_J_per_m2": 0.79, "first_layer_above_highest_ceramic_atom_angstrom": 2.98, "first_layer_to_nearest_ceramic_atom": {"Ag–O": {"least_angstrom": 2.98, "mean_angstrom": 3.25, "film_atoms": 12, "film_atoms_near_the_least": 7, "near_means_within_angstrom": 0.35}, "Ag–Si": {"least_angstrom": 3.7, "mean_angstrom": 3.94, "film_atoms": 12, "film_atoms_near_the_least": 9, "near_means_within_angstrom": 0.35}}, "in_the_top_angstrom_of_a_cell_of_the_bare_face": "3 O and 2 Si", "area_angstrom2": 102.8, "film_principal_strains": [0.0355, -0.0036], "angle_as_laid_between_film_shortest_in_plane_bond_and_face_shortest_repeat_degrees": 13.9, "k_mesh": [3, 2, 1], "electron_barrier_with_HSE06_edges_eV": 1.8, "ceramic_HSE06_gap_on_its_mesh_eV": 7.91, "barrier_range_over_the_middle_atoms_eV": 0.11, "barrier_definition": "The bulk's HSE06 conduction edge, lined up on the electrostatic potential at the slab's middle atoms, less the slab's r²SCAN+rVV10 Fermi level. The range is the span of those atoms' line-ups. That span is between single sites of a thin, relaxed slab, and isn't the mean's error. In 173 test designs the innermost atoms alone moved the mean by at most about 0.25 eV.", "structure_relaxed_by_PET_MAD": {"cell_angstrom": [[-7.309, 4.22, 0.0], [-2.436, -12.66, 0.0], [0.0, 0.0, 33.711]], "elements": ["O", "O", "O", "O", "O", "Si", "Si", "Si", "Si", "Si", "O", "O", "O", "O", "O", "O", "O", "O", "O", "O", "Si", "Si", "Si", "Si", "Si", "O", "O", "O", "O", "O", "O", "O", "O", "O", "O", "Si", "Si", "Si", "Si", "Si", "O", "O", "O", "O", "O", "O", "O", "O", "O", "O", "Si", "Si", "Si", "Si", "Si", "O", "O", "O", "O", "O", "O", "O", "O", "O", "O", "Si", "Si", "Si", "Si", "Si", "O", "O", "O", "O", "O", "O", "O", "O", "O", "O", "Si", "Si", "Si", "Si", "Si", "O", "O", "O", "O", "O", "O", "O", "O", "O", "O", "Si", "Si", "Si", "Si", "Si", "O", "O", "O", "O", "O", "O", "O", "O", "O", "O", "Si", "Si", "Si", "Si", "Si", "O", "O", "O", "O", "O", "O", "O", "O", "O", "O", "Si", "Si", "Si", "Si", "Si", "O", "O", "O", "O", "O", "Ag", "Ag", "Ag", "Ag", "Ag", "Ag", "Ag", "Ag", "Ag", "Ag", "Ag", "Ag", "Ag", "Ag", "Ag", "Ag", "Ag", "Ag", "Ag", "Ag", "Ag", "Ag", "Ag", "Ag", "Ag", "Ag", "Ag", "Ag", "Ag", "Ag", "Ag", "Ag", "Ag", "Ag", "Ag", "Ag", "Ag", "Ag", "Ag", "Ag", "Ag", "Ag", "Ag", "Ag", "Ag", "Ag", "Ag", "Ag"], "positions_angstrom": [[-5.462, -10.373, 5.584], [-3.026, -6.153, 5.584], [-7.899, -6.153, 5.584], [-0.59, -1.933, 5.584], [-5.462, -1.933, 5.584], [-6.052, -8.987, 6.124], [-3.616, -4.767, 6.124], [-8.488, -4.767, 6.124], [-1.179, -0.547, 6.124], [-6.052, -0.547, 6.124], [-2.652, -11.983, 5.731], [-7.525, -3.543, 5.731], [-5.089, -7.763, 5.731], [-5.089, 0.677, 5.731], [-2.652, -3.543, 5.731], [-7.515, -8.72, 5.5], [-5.078, -4.5, 5.5], [-2.642, -8.72, 5.5], [-2.642, -0.28, 5.5], [-7.515, -0.28, 5.5], [-8.427, -7.563, 6.151], [-5.991, -3.343, 6.151], [-3.554, -7.563, 6.151], [-3.554, 0.877, 6.151], [-1.118, -3.343, 6.151], [-8.633, -4.883, 7.738], [-6.196, -0.663, 7.738], [-3.76, -4.883, 7.738], [-6.196, -9.103, 7.738], [-1.324, -0.663, 7.738], [-8.295, -7.615, 7.778], [-5.859, -3.395, 7.778], [-3.422, -7.615, 7.778], [-3.422, 0.825, 7.778], [-0.986, -3.395, 7.778], [-7.375, -8.571, 8.711], [-4.939, -4.352, 8.711], [-2.503, -8.571, 8.711], [-2.503, -0.132, 8.711], [-7.375, -0.132, 8.711], [-3.466, -9.734, 9.27], [-8.338, -1.294, 9.27], [-5.902, -5.514, 9.27], [-5.902, 2.926, 9.27], [-3.466, -1.294, 9.27], [-6.67, -7.883, 9.984], [-4.233, -3.663, 9.984], [-1.797, -7.883, 9.984], [-1.797, 0.557, 9.984], [-6.67, 0.557, 9.984], [-6.011, -6.518, 10.525], [-3.574, -2.298, 10.525], [-8.447, -2.298, 10.525], [-3.574, -10.738, 10.525], [-6.011, 1.922, 10.525], [-9.405, -6.737, 11.128], [-6.968, -2.517, 11.128], [-4.532, -6.737, 11.128], [-4.532, 1.703, 11.128], [-2.095, -2.517, 11.128], [-6.96, -5.953, 11.708], [-4.524, -1.733, 11.708], [-2.087, -5.953, 11.708], [-4.524, -10.173, 11.708], [-6.96, 2.487, 11.708], [-8.44, -6.179, 12.306], [-6.004, -1.959, 12.306], [-3.567, -6.179, 12.306], [-6.004, -10.398, 12.306], [-1.131, -1.959, 12.306], [-8.934, -4.777, 12.945], [-6.502, -0.561, 12.95], [-4.065, -4.782, 12.954], [-6.502, -9.003, 12.957], [-1.626, -0.559, 12.948], [-8.428, -7.29, 13.497], [-5.992, -3.071, 13.496], [-3.557, -7.292, 13.494], [-3.557, 1.148, 13.494], [-1.12, -3.072, 13.496], [-7.492, -8.449, 14.101], [-5.056, -4.23, 14.098], [-2.619, -8.452, 14.088], [-2.62, -0.012, 14.091], [-7.493, -0.012, 14.095], [-3.472, -9.703, 14.656], [-8.343, -1.259, 14.675], [-5.909, -5.472, 14.684], [-5.908, 2.969, 14.688], [-3.473, -1.258, 14.666], [-6.706, -7.843, 15.388], [-4.27, -3.626, 15.385], [-1.837, -7.854, 15.38], [-1.836, 0.589, 15.381], [-6.705, 0.59, 15.381], [-6.171, -6.434, 15.931], [-3.735, -2.213, 15.917], [-1.3, -6.444, 15.919], [-3.734, -10.657, 15.908], [-6.172, 1.998, 15.928], [-2.456, -10.982, 16.873], [-7.336, -2.558, 16.889], [-4.902, -6.764, 16.906], [-4.902, 1.664, 16.901], [-2.461, -2.537, 16.888], [-7.209, -5.681, 16.94], [-4.774, -1.452, 16.919], [-2.343, -5.69, 16.922], [-4.774, -9.892, 16.905], [-7.216, 2.742, 16.937], [-2.349, -11.068, 18.482], [-7.221, -2.628, 18.498], [-4.782, -6.85, 18.514], [-4.781, 1.593, 18.51], [-2.348, -2.629, 18.495], [-3.804, -10.85, 19.156], [-1.359, -6.615, 19.182], [-6.23, -6.612, 19.207], [-6.222, 1.839, 19.209], [-3.802, -2.404, 19.175], [-9.076, -8.27, 18.951], [-6.647, -4.052, 18.98], [-4.2, -8.28, 18.961], [-4.207, 0.163, 18.973], [-1.765, -4.055, 18.95], [-7.2, 2.941, 18.533], [-7.203, -5.497, 18.537], [-4.76, -9.719, 18.504], [-4.765, -1.277, 18.517], [-2.325, -5.5, 18.519], [-6.248, -9.91, 19.079], [-3.811, -5.7, 19.101], [-8.7, -5.697, 19.086], [-1.382, -1.483, 19.1], [-6.258, -1.47, 19.077], [-10.662, -1.657, 22.114], [-7.813, -0.951, 22.127], [-9.842, -4.469, 22.122], [-7.0, -3.768, 22.126], [-11.47, 1.159, 22.1], [-11.875, -7.981, 22.13], [-9.03, -7.289, 22.142], [-13.504, -2.362, 22.101], [-11.062, -10.795, 22.128], [-8.222, -10.099, 22.121], [-12.692, -5.171, 22.141], [-14.715, -8.685, 22.14], [-12.48, -0.603, 24.103], [-9.646, 0.1, 24.105], [-11.673, -3.408, 24.11], [-8.83, -2.711, 24.11], [-5.982, -2.014, 24.112], [-13.703, -6.931, 24.121], [-10.856, -6.225, 24.116], [-8.008, -5.525, 24.113], [-12.888, -9.751, 24.113], [-10.045, -9.046, 24.118], [-7.202, -8.337, 24.113], [-9.238, -11.857, 24.115], [-10.654, -1.658, 26.174], [-7.812, -0.954, 26.174], [-9.842, -4.471, 26.174], [-7.0, -3.768, 26.174], [-11.466, 1.156, 26.174], [-11.872, -7.988, 26.174], [-9.03, -7.284, 26.174], [-13.497, -2.361, 26.174], [-11.06, -10.801, 26.174], [-8.218, -10.098, 26.174], [-12.684, -5.174, 26.174], [-14.715, -8.691, 26.174], [-12.482, -0.603, 28.211], [-9.639, 0.101, 28.211], [-11.669, -3.416, 28.211], [-8.827, -2.713, 28.211], [-5.984, -2.009, 28.211], [-13.7, -6.933, 28.211], [-10.857, -6.229, 28.211], [-8.015, -5.526, 28.211], [-12.888, -9.746, 28.211], [-10.045, -9.043, 28.211], [-7.203, -8.339, 28.211], [-9.233, -11.856, 28.211]]}, "structure_relaxed_by_DFT": {"cell_angstrom": [[-7.309, 4.22, 0.0], [-2.436, -12.66, 0.0], [0.0, 0.0, 33.711]], "elements": ["O", "O", "O", "O", "O", "Si", "Si", "Si", "Si", "Si", "O", "O", "O", "O", "O", "O", "O", "O", "O", "O", "Si", "Si", "Si", "Si", "Si", "O", "O", "O", "O", "O", "O", "O", "O", "O", "O", "Si", "Si", "Si", "Si", "Si", "O", "O", "O", "O", "O", "O", "O", "O", "O", "O", "Si", "Si", "Si", "Si", "Si", "O", "O", "O", "O", "O", "O", "O", "O", "O", "O", "Si", "Si", "Si", "Si", "Si", "O", "O", "O", "O", "O", "O", "O", "O", "O", "O", "Si", "Si", "Si", "Si", "Si", "O", "O", "O", "O", "O", "O", "O", "O", "O", "O", "Si", "Si", "Si", "Si", "Si", "O", "O", "O", "O", "O", "O", "O", "O", "O", "O", "Si", "Si", "Si", "Si", "Si", "O", "O", "O", "O", "O", "O", "O", "O", "O", "O", "Si", "Si", "Si", "Si", "Si", "O", "O", "O", "O", "O", "Ag", "Ag", "Ag", "Ag", "Ag", "Ag", "Ag", "Ag", "Ag", "Ag", "Ag", "Ag", "Ag", "Ag", "Ag", "Ag", "Ag", "Ag", "Ag", "Ag", "Ag", "Ag", "Ag", "Ag", "Ag", "Ag", "Ag", "Ag", "Ag", "Ag", "Ag", "Ag", "Ag", "Ag", "Ag", "Ag", "Ag", "Ag", "Ag", "Ag", "Ag", "Ag", "Ag", "Ag", "Ag", "Ag", "Ag", "Ag"], "positions_angstrom": [[-5.462, -10.373, 5.584], [-3.026, -6.153, 5.584], [-7.899, -6.153, 5.584], [-0.59, -1.933, 5.584], [-5.462, -1.933, 5.584], [-6.052, -8.987, 6.124], [-3.616, -4.767, 6.124], [-8.488, -4.767, 6.124], [-1.179, -0.547, 6.124], [-6.052, -0.547, 6.124], [-2.652, -11.983, 5.731], [-7.525, -3.543, 5.731], [-5.089, -7.763, 5.731], [-5.089, 0.677, 5.731], [-2.652, -3.543, 5.731], [-7.515, -8.72, 5.5], [-5.078, -4.5, 5.5], [-2.642, -8.72, 5.5], [-2.642, -0.28, 5.5], [-7.515, -0.28, 5.5], [-8.427, -7.563, 6.151], [-5.991, -3.343, 6.151], [-3.554, -7.563, 6.151], [-3.554, 0.877, 6.151], [-1.118, -3.343, 6.151], [-8.633, -4.883, 7.738], [-6.196, -0.663, 7.738], [-3.76, -4.883, 7.738], [-6.196, -9.103, 7.738], [-1.324, -0.663, 7.738], [-8.295, -7.615, 7.778], [-5.859, -3.395, 7.778], [-3.422, -7.615, 7.778], [-3.422, 0.825, 7.778], [-0.986, -3.395, 7.778], [-7.375, -8.571, 8.711], [-4.939, -4.352, 8.711], [-2.503, -8.571, 8.711], [-2.503, -0.132, 8.711], [-7.375, -0.132, 8.711], [-3.466, -9.734, 9.27], [-8.338, -1.294, 9.27], [-5.902, -5.514, 9.27], [-5.902, 2.926, 9.27], [-3.466, -1.294, 9.27], [-6.67, -7.883, 9.984], [-4.233, -3.663, 9.984], [-1.797, -7.883, 9.984], [-1.797, 0.557, 9.984], [-6.67, 0.557, 9.984], [-6.011, -6.518, 10.525], [-3.574, -2.298, 10.525], [-8.447, -2.298, 10.525], [-3.574, -10.738, 10.525], [-6.011, 1.922, 10.525], [-9.405, -6.737, 11.128], [-6.968, -2.517, 11.128], [-4.532, -6.737, 11.128], [-4.532, 1.703, 11.128], [-2.095, -2.517, 11.128], [-6.96, -5.953, 11.708], [-4.524, -1.733, 11.708], [-2.087, -5.953, 11.708], [-4.524, -10.173, 11.708], [-6.96, 2.487, 11.708], [-8.44, -6.179, 12.306], [-6.004, -1.959, 12.306], [-3.567, -6.179, 12.306], [-6.004, -10.398, 12.306], [-1.131, -1.959, 12.306], [-8.933, -4.77, 12.923], [-6.498, -0.551, 12.926], [-4.062, -4.772, 12.928], [-6.499, -8.993, 12.928], [-1.624, -0.551, 12.925], [-8.432, -7.301, 13.476], [-5.996, -3.082, 13.476], [-3.561, -7.302, 13.475], [-3.561, 1.138, 13.475], [-1.124, -3.082, 13.476], [-7.493, -8.458, 14.09], [-5.056, -4.238, 14.089], [-2.62, -8.46, 14.084], [-2.62, -0.019, 14.085], [-7.493, -0.02, 14.087], [-3.468, -9.725, 14.61], [-8.34, -1.284, 14.617], [-5.904, -5.499, 14.624], [-5.904, 2.94, 14.626], [-3.468, -1.282, 14.615], [-6.702, -7.852, 15.359], [-4.266, -3.633, 15.358], [-1.831, -7.858, 15.355], [-1.831, 0.584, 15.356], [-6.703, 0.585, 15.356], [-6.16, -6.439, 15.905], [-3.723, -2.217, 15.899], [-1.287, -6.443, 15.898], [-3.723, -10.66, 15.894], [-6.16, 1.997, 15.905], [-2.432, -10.978, 16.824], [-7.307, -2.546, 16.829], [-4.873, -6.76, 16.839], [-4.874, 1.673, 16.839], [-2.434, -2.535, 16.83], [-7.199, -5.67, 16.879], [-4.761, -1.443, 16.869], [-2.329, -5.672, 16.867], [-4.763, -9.883, 16.861], [-7.202, 2.764, 16.878], [-2.323, -11.059, 18.448], [-7.195, -2.619, 18.454], [-4.756, -6.84, 18.463], [-4.756, 1.601, 18.464], [-2.322, -2.62, 18.454], [-3.788, -10.858, 19.089], [-1.348, -6.631, 19.099], [-6.218, -6.627, 19.116], [-6.216, 1.817, 19.117], [-3.787, -2.416, 19.099], [-9.03, -8.263, 18.875], [-6.596, -4.044, 18.887], [-4.154, -8.267, 18.878], [-4.158, 0.173, 18.888], [-1.718, -4.046, 18.871], [-7.178, 2.951, 18.49], [-7.179, -5.488, 18.491], [-4.74, -9.709, 18.474], [-4.742, -1.268, 18.482], [-2.303, -5.49, 18.479], [-6.239, -9.883, 19.009], [-3.802, -5.667, 19.018], [-8.684, -5.666, 19.012], [-1.37, -1.45, 19.02], [-6.245, -1.443, 19.006], [-10.662, -1.658, 22.097], [-7.815, -0.951, 22.093], [-9.849, -4.474, 22.081], [-7.002, -3.772, 22.101], [-11.472, 1.156, 22.081], [-11.878, -7.988, 22.083], [-9.033, -7.294, 22.106], [-13.506, -2.367, 22.093], [-11.063, -10.802, 22.104], [-8.224, -10.099, 22.106], [-12.695, -5.175, 22.106], [-14.718, -8.687, 22.109], [-12.486, -0.604, 24.05], [-9.647, 0.099, 24.05], [-11.672, -3.417, 24.05], [-8.833, -2.715, 24.049], [-5.988, -2.013, 24.052], [-13.701, -6.936, 24.057], [-10.861, -6.23, 24.05], [-8.021, -5.526, 24.052], [-12.892, -9.748, 24.051], [-10.054, -9.043, 24.056], [-7.207, -8.34, 24.059], [-9.24, -11.859, 24.059], [-10.659, -1.659, 26.058], [-7.817, -0.956, 26.058], [-9.847, -4.473, 26.058], [-7.004, -3.769, 26.058], [-11.471, 1.154, 26.058], [-11.877, -7.989, 26.058], [-9.035, -7.286, 26.058], [-13.502, -2.363, 26.058], [-11.065, -10.802, 26.058], [-8.223, -10.099, 26.058], [-12.689, -5.176, 26.058], [-14.72, -8.692, 26.058], [-12.486, -0.604, 28.095], [-9.644, 0.099, 28.095], [-11.674, -3.418, 28.095], [-8.832, -2.714, 28.095], [-5.989, -2.011, 28.095], [-13.705, -6.934, 28.095], [-10.862, -6.231, 28.095], [-8.02, -5.528, 28.095], [-12.892, -9.748, 28.095], [-10.05, -9.044, 28.095], [-7.208, -8.341, 28.095], [-9.238, -11.858, 28.095]]}, "run_times": ["search of a film's placings with PET-MAD (183 atoms): 119 s on 16 vCPUs (AMD EPYC).", "r²SCAN+rVV10 relaxation of a slab, 5 runs (48 to 183 atoms): 40 to 333 s each on 16 vCPUs (AMD EPYC).", "r²SCAN+rVV10 relaxation of a joined cell (183 atoms): 350 s on 16 vCPUs (AMD EPYC).", "r²SCAN+rVV10 relaxation of a bare slab, 2 runs (135 atoms): 98 to 99 s each on 16 vCPUs (AMD EPYC).", "r²SCAN+rVV10 relaxation of a bare film in the DFT code, 2 runs (48 atoms): 81 to 93 s each on 16 vCPUs (AMD EPYC).", "r²SCAN+rVV10 single point of a crystal (9 atoms): 11 s on 16 vCPUs (Intel Xeon).", "HSE06 single point of a crystal (9 atoms): 10 s on 16 vCPUs (AMD EPYC).", "r²SCAN+rVV10 single point of a joined cell (183 atoms): 119 s on 16 vCPUs (Intel Xeon)."]}